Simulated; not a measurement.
{"formula": "CoPSe", "space_group": "Pca2_1", "property": "orbital make-up of the electronic states", "method": {"name": "r²SCAN, with Löwdin's projections of the states", "program": "our DFT code", "known_error": "In our tests on 61 crystals, our DFT code and VASP agreed within 0.05 eV on a centre and 1 point on a share nine times in ten, but another choice of orbitals often changes a share by 10 to 60% of itself, and typically moves a centre by 0.1 eV, or by 0.3 for an early metal's d and 0.7 for a metal's p."}, "notes": ["Our DFT code projects the states on free atoms' orbitals, made orthogonal by Löwdin's method, and our own script averages over energy, so counts and shares are approximate.", "A shell's centre is the mean energy of the middle 80% of its filled states, over all its element's atoms, and its marks are the means around their 10% and 90% points. Its count includes its share of the bonds, so a formally empty shell has one too.", "Energies are from the valence-band top, and states are counted down to −12 eV, or −17 for P 3p and Se 4p. A shell may have gaps between its marks, so its centre is a mean and needn't be a level. Weight in a distant band can pull a mark far out, and the centre too.", "The shares of the highest filled and the lowest empty state are means over any states that are degenerate with them. Those within 0.3 eV can differ, since a flatter band nearby can outweigh that state.", "The rest of the states lies in shells that aren't named, such as most elements' outer s, or in no orbital, as between the atoms. Most metals' empty p shells aren't projected on, so their neighbours' counts and shares take in part of that weight.", "These states are calculated without spin–orbit coupling, which would split Se 4p."], "structure": {"cell": {"a": 5.578, "b": 5.615, "c": 5.566}, "sites": [["Co", "4a", 0.0127, 0.2337, 0], ["P", "4a", 0.12, 0.1228, 0.3755], ["Se", "4a", 0.1176, 0.6371, 0.1126]], "relaxed_in": "r²SCAN", "starting_structure": "a calculated one from the Alexandria database"}, "values": {"filled_shells": {"Co 3d": {"electrons_per_atom": 7.9, "centre_eV": -1.5, "lower_mark_eV": -3.7, "upper_mark_eV": -0.6}, "P 3p": {"electrons_per_atom": 3.4, "centre_eV": -3.48, "lower_mark_eV": -7.9, "upper_mark_eV": -0.9}, "Se 4p": {"electrons_per_atom": 4.3, "centre_eV": -3.83, "lower_mark_eV": -7.6, "upper_mark_eV": -0.9}}, "shares_within_0.3_eV_of_the_valence_band_top_percent": {"Co 3d": 36, "Se 4p": 33, "P 3p": 24, "the rest": 7}, "shares_within_0.3_eV_of_the_conduction_band_bottom_percent": {"Co 3d": 63, "Se 4p": 13, "P 3p": 10, "the rest": 13}, "shares_of_the_highest_filled_state_percent": {"Se 4p": 41, "P 3p": 30, "Co 3d": 22, "the rest": 7}, "shares_of_the_lowest_empty_state_percent": {"Co 3d": 66, "Se 4p": 17, "P 3p": 3, "the rest": 13}}, "ground_state": {"method": "r²SCAN", "program": "our DFT code", "energy_above_hull_meV_per_atom": 22, "magnetic_order": "none"}, "notes_on_the_results": {"notes": ["The remaining notes are on the crystal's structure and ground state.", "The crystal lies 22 meV per atom above another structure of this formula, one from the Materials Project in space group Pbca.", "At its size, the gap in r²SCAN is typically 20 to 40% too narrow, by our tests, and can be under half the real one."]}, "run_times": {"this_property": ["Our DFT code, r²SCAN single point with density of states (12 atoms, 5×5×5 k-mesh, 10×10×10 k-mesh for the density of states): 34 s on 16 vCPUs (AMD EPYC)."]}}